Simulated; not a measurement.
{"formula": "Ce3AgSiS7", "space_group": "P6_3", "property": "a calculation that gave no result", "of": {"calculation": "a fit to the energies of spin orders", "settings": {"transition": "Néel"}}, "method": {"name": "a fit to the energies of spin orders, for the crystal as relaxed in r²SCAN", "program": "The DFT code for the ground state"}, "notes": ["The remaining notes are on the crystal's structure and ground state.", "r²SCAN leaves the 4f electron of trivalent Ce at the Fermi level, which can make an insulator a metal. A partly filled 4f shell has several states in r²SCAN, and a calculation can end in one that is up to 0.1 eV per atom above the lowest.", "r²SCAN can choose the wrong magnetic order, or give one to a crystal that really has none."], "caution": "The crystal's structure or ground state is in some doubt; see the notes after the results.", "structure": {"cell": {"a": 10.39, "c": 5.79}, "sites": [["Ag", "2a", 0, 0, 0], ["Ce", "6c", 0.1239, 0.3599, 0.4527], ["Si", "2b", "1/3", "2/3", 0.8638], ["S", "2b", "1/3", "2/3", 0.2274], ["S", "6c", 0.0894, 0.2655, 0.9676], ["S", "6c", 0.117, 0.5913, 0.7221]], "relaxed_in": "r²SCAN", "starting_structure": "a calculated one from the Materials Project"}, "ground_state": {"method": "r²SCAN", "program": "dft", "energy_above_hull_meV_per_atom": 0, "magnetic_order": "antiferromagnetic", "kind_of_order_is_decided_in_this_method": false}, "notes_on_the_results": {"notes": ["The calculation in r²SCAN gave no ordering temperature. The couplings were to be fitted to the energies of collinear orders. 13 runs were made, in cells of up to 48 atoms, of which 6 are left out, for moments that changed their sizes or directions. The k-meshes have 24 to 45 points. That leaves too few to fix the couplings, so there are no values. Spins that turn over or change size with their order don't follow a Heisenberg model.", "The remaining notes are on the crystal's structure and ground state.", "The magnetic order is undecided, since the lowest states are too close to rank with confidence.", "Beside the open 4f shell of trivalent Ce, the gap in r²SCAN usually opens at the 4f levels, and one of this size was typically a third of HSE06's in our tests."]}, "run_times": {"this_calculation": ["r²SCAN single point, with its SCF unconverged, 6 runs (spin-polarised): from 13 min (48 atoms, 24 k-points) to 32 min (24 atoms, 45 k-points) on 16 vCPUs (AMD EPYC), summing to 2.5 h.", "r²SCAN single point, 11 runs (spin-polarised): from 6.1 min (24 atoms, 45 k-points) to 2.0 h (48 atoms, 24 k-points) on 16 vCPUs (AMD EPYC), summing to 11 h.", "r²SCAN single point, 2 runs (48 atoms, 3×3×3 k-mesh, spin-polarised): 1.7 to 2.1 h each on 32 vCPUs (AMD EPYC).", "r²SCAN single point, stopped by an error (24 atoms, 45 k-points, spin-polarised): 14 min on 16 vCPUs (AMD EPYC).", "Together these used 339 vCPU-hours."]}}